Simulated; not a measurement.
{"formula": "CaGaSb", "space_group": "Pnma", "property": "effective masses", "method": {"name": "r²SCAN+rVV10 without spin–orbit coupling or phonons, as the bare bands' conductivity masses, averaged over each edge's carriers at 300 K", "program": "The DFT code and BoltzTraP2 26.3.1", "known_error": "In our tests against HSE06 with spin–orbit coupling, r²SCAN's mean masses were 8% off for the electrons of 12 semiconductors and 13% off for the holes of nine, which were mostly too light."}, "notes": ["A carrier's mass is the harmonic mean over directions.", "The distance to the next band is the least at one k-point, among the states within 0.1 eV of the edge.", "Coordinates of k are in the reciprocal axes of the conventional cell."], "caution": "The crystal's structure or ground state is in some doubt; see the notes after the results.", "structure": {"cell": {"a": 11.634, "b": 4.244, "c": 6.723}, "sites": [["Ca", "4c", 0.0723, 0.25, 0.254], ["Ga", "4c", 0.1296, 0.25, 0.705], ["Sb", "4c", 0.3213, 0.25, 0.4513]], "relaxed_in": "r²SCAN+rVV10", "starting_structure": "a calculated one from the Alexandria database"}, "values": {"electron_mass_mₑ": 0.74, "electron_masses_by_direction_mₑ": {"along b": 0.64, "along c": 0.65, "along a": 1.1}, "electron_density_of_states_mass_mₑ": 1.9, "effective_density_of_conduction_states_at_300_K_per_cm3": 6.6e+19, "conduction_bottom_at": "near k = (0, 0.49, 0.16)", "distance_to_the_next_conduction_band_eV": 0.0, "hole_mass_mₑ": 0.26, "hole_masses_by_direction_mₑ": {"along c": 0.15, "along a": 0.27, "along b": 0.84}, "hole_density_of_states_mass_mₑ": 0.88, "effective_density_of_valence_states_at_300_K_per_cm3": 2.1e+19, "valence_top_at": "near k = (0, 0.06, 0.25)", "distance_to_the_next_valence_band_eV": 0.0}, "ground_state": {"method": "r²SCAN+rVV10", "program": "dft", "energy_above_hull_meV_per_atom": 124, "magnetic_order": "none"}, "notes_on_the_results": {"notes": ["The remaining notes are on the crystal's structure and ground state.", "The crystal lies 124 meV per atom above another structure of this formula, one from Alexandria in space group Cmcm.", "In r²SCAN+rVV10, a gap as narrow as this crystal's is often half the real one, or less."]}, "run_times": {"this_property": ["r²SCAN+rVV10 single point with band energies, 6 runs (12 atoms, 72 k-points): from 12 s (bands at 266 k-points) to 37 s (bands at 320 k-points) on 16 vCPUs, summing to 2.1 min.", "r²SCAN+rVV10 single point with band energies (12 atoms, 72 k-points, bands at 2 k-points): 9 s on 4 vCPUs (AMD EPYC).", "BoltzTraP2, band interpolation and Boltzmann transport (12 atoms, 6 bands, 715 irreducible k-points): 24 s on 4 vCPUs (AMD EPYC).", "Together these used 36 vCPU-minutes."]}}